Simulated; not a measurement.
{"formula": "HgMoO4", "space_group": "C2/c", "property": "spin–orbit splittings at the band edges", "method": {"name": "r²SCAN with spin–orbit coupling", "program": "dft", "known_error": "In our tests on 11 semiconductors with no atom heavier than tellurium, r²SCAN's split-off energies were typically 5% under the measured ones (in Carrier and Wei, arXiv:cond-mat/0403409), while its gaps are usually too narrow, and its spin splittings have had only one test against measurement (Sakano et al., arXiv:1205.3005)."}, "notes": ["The bands, and so the gap, were made self-consistent with spin–orbit coupling, with no atom moved.", "The crystal has an inversion, which with time reversal keeps every level twofold, so no band's spins are split.", "Coordinates of k are in the reciprocal axes of the conventional cell.", "The remaining notes are on the crystal's structure and ground state.", "The gap in r²SCAN is typically 20 to 30% too narrow, by our tests."], "values": {"r²SCAN_gap_without_the_coupling_eV": 2.58, "r²SCAN_gap_with_the_coupling_eV": 2.53, "valence_top_at": "near k = (0.92, 0, −0.52)", "conduction_bottom_at": "near k = (0.25, 0, −0.44)", "valence_spin_splitting_meV": 0, "valence_spin_splitting_coefficient_α_eV_Å": 0, "conduction_spin_splitting_meV": 0, "conduction_spin_splitting_coefficient_α_eV_Å": 0}, "structure": {"cell": {"a": 11.279, "b": 6.135, "c": 5.139, "beta": 111.58}, "sites": [["Hg", "4c", 0.25, 0.25, 0], ["Mo", "4e", 0, 0.1911, 0.25], ["O", "8f", 0.0984, 0.0898, 0.0345], ["O", "8f", 0.113, 0.3633, 0.4706]], "relaxed_in": "r²SCAN", "starting_structure": "a measured one from the Crystallography Open Database"}, "ground_state": {"method": "r²SCAN", "program": "dft", "energy_above_hull_meV_per_atom": 0, "magnetic_order": "none"}, "notes_on_the_results": {"notes": ["Without the coupling, neither edge is a threefold level that lies clear of the other bands, so no split-off energy is given."]}, "run_times": {"this_property": ["r²SCAN+SOC single point with band energies (12 atoms, 60 k-points, with a search for the band edges over many further k-points): 13 s on 16 vCPUs (AMD EPYC)."]}}